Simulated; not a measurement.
{"formula": "Ba2PdPt4Ge3", "space_group": "P-4m2", "property": "relaxed structure and formation energy", "method": {"name": "r²SCAN", "program": "our DFT code", "known_error": "On alloys and other crystals with few anions or none in our tests, it missed measured formation enthalpies by 0.05 eV per atom and volumes by 1.5% on average. Its competing phases and elements may have used any of our builds. Put on one zero, their energies agreed within 0.13 meV per atom in nine of ten, but about one magnetic run in fifty ended in another state."}, "notes": ["A learned potential took the relaxation's first steps, and DFT finished it. No distortion of lower symmetry was looked for, except any that an order of spins or orbitals brings, so the crystal may be unstable against one.", "The values with spin–orbit coupling rest on a further run, with no atom moved. All the others leave it out. In our tests on six compounds, our DFT code and VASP differed by 0.01 eV per atom on average in the coupling's effect on the formation energy.", "The hull is built from a list of measured and predicted phases of these elements, in the same method. Most of those were relaxed by a learned potential and then loosely by DFT, which in a few left the potential's cell as it was.", "In our tests the cohesive energies of 22 transition metals missed by 0.4 eV per atom on average, and a compound carries its elements' errors in proportion.", "The states at the Fermi level are averaged over about 0.1 eV.", "A label such as Pt1 counts that element's sites, in the structure's order.", "The formation energy is relative to bcc Ba, fcc Pd (ferromagnetic in r²SCAN, unlike the real metal; the moments lower that metal by about 10 meV per Pd atom), fcc Pt and diamond Ge.", "Our list of phases has no other structure of this formula, so none was compared."], "structure": {"cell": {"a": 4.493, "c": 10.341}, "sites": [["Ba", "2g", 0, 0.5, 0.243], ["Pd", "1a", 0, 0, 0], ["Pt", "1c", 0.5, 0.5, 0.5], ["Pt", "1d", 0, 0, 0.5], ["Pt", "2g", 0, 0.5, 0.8604], ["Ge", "1b", 0.5, 0.5, 0], ["Ge", "2g", 0, 0.5, 0.618]], "relaxed_in": "r²SCAN", "before_relaxation": {"source": "a calculated one from the Alexandria database", "space_group": "P-4m2", "cell": {"a": 4.549, "c": 10.374}, "sites": [["Ba", "2g", 0, 0.5, 0.2438], ["Pd", "1a", 0, 0, 0], ["Pt", "1c", 0.5, 0.5, 0.5], ["Pt", "1d", 0, 0, 0.5], ["Pt", "2g", 0, 0.5, 0.8607], ["Ge", "1b", 0.5, 0.5, 0], ["Ge", "2g", 0, 0.5, 0.6171]]}}, "values": {"formation_energy_eV_per_atom": -0.719, "energy_above_hull_meV_per_atom": 91, "cohesive_energy_eV_per_atom": 4.97, "band_gap_eV": 0.0, "states_at_fermi_level_per_eV_per_atom": 0.51, "unenhanced_sommerfeld_coefficient_mJ_per_K2_per_mol_of_atoms": 1.2, "density_g_per_cm3": 10.97, "volume_Å3_per_atom": 20.87, "magnetic_order": "none", "formation_energy_with_spin_orbit_eV_per_atom": -0.691, "band_gap_with_spin_orbit_eV": 0.0, "states_at_fermi_level_with_spin_orbit_per_eV_per_atom": 0.51, "dimensions_of_bonding": 3, "is_polar": false, "nearest_neighbours_Å": {"Pt–Ge": 2.51, "Pd–Pt": 2.67, "Ba–Pt": 3.35}, "neighbours": {"Ba": "8 Pt (4 at 3.35 and 4 at 3.48 Å), 2 Pd at 3.37 Å and 6 Ge (2 at 3.37 and 4 at 3.49 Å) [1 more Ge at 3.88 Å]", "Pd": "4 Pt at 2.67 Å, 4 Ge at 3.18 Å and 4 Ba at 3.37 Å [distorted cuboctahedron]", "Pt1 and Pt2": "4 Ge at 2.56 Å, 4 Pt at 3.18 Å and 4 Ba at 3.48 Å", "Pt3": "3 Ge (1 at 2.51 and 2 at 2.67 Å), 2 Pd at 2.67 Å and 4 Ba at 3.35 Å", "Ge1": "4 Pt at 2.67 Å, 4 Pd at 3.18 Å and 4 Ba at 3.37 Å [distorted cuboctahedron]", "Ge2": "5 Pt (1 at 2.51 and 4 at 2.56 Å) and 4 Ba at 3.49 Å [1 more Ba at 3.88 Å]"}, "lowest_mixture_of_other_formulas": [{"formula": "BaPt3Ge", "space_group": "P4mm", "share_of_atoms": 0.375, "formation_energy_eV_per_atom": -0.77, "structure_is_from": "our own calculations"}, {"formula": "BaPt2Ge2", "space_group": "C2/c", "share_of_atoms": 0.25, "formation_energy_eV_per_atom": -0.85, "structure_is_from": "OQMD"}, {"formula": "BaPtGe", "space_group": "P2_13", "share_of_atoms": 0.225, "formation_energy_eV_per_atom": -1.021, "structure_is_from": "the Materials Project"}, {"formula": "Pd2Ge", "space_group": "P-62m", "share_of_atoms": 0.15, "formation_energy_eV_per_atom": -0.522, "structure_is_from": "the Materials Project"}], "energy_above_that_mixture_meV_per_atom": 91}, "notes_on_the_results": {"notes": ["No lower state came from starting with parallel spins."]}, "run_times": {"relaxation_and_ground_state": ["The learned potential PET-MAD, first guess at the structure, which DFT may not use (10 atoms): 10 s on 4 vCPUs (Intel Xeon).", "Our DFT code, r²SCAN single point, 5 runs (10 atoms): from 17 s (75 k-points, spin-polarised) to 32 s (432 k-points) on 4 vCPUs (AMD EPYC), summing to 2.0 min.", "Our DFT code, r²SCAN relaxation (10 atoms, 196 k-points, 5 steps): 10 s on 16 vCPUs (AMD EPYC).", "Our DFT code, r²SCAN single point with band energies (10 atoms, 216 k-points, bands at 121 k-points): 16 s on 16 vCPUs (Intel Xeon).", "Our DFT code, r²SCAN single point with density of states (10 atoms, 147 k-points, 1,176-point k-mesh for the density of states): 19 s on 16 vCPUs (AMD EPYC).", "Our DFT code, r²SCAN+SOC single point with density of states (10 atoms, 147 k-points, 1,176-point k-mesh for the density of states): 50 s on 16 vCPUs (AMD EPYC).", "Together these used 34 vCPU-minutes."]}}